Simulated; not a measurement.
{"formula": "Hg3ZnCl8", "space_group": "R-3m", "property": "band gap", "method": {"name": "HSE06, without phonons or spin–orbit coupling, but for the values that name the coupling", "program": "dft", "known_error": "In our tests on 31 oxides and halides of Zn, Cd, Ga, In, Ge, Sn or Sb, HSE06's gap was nearly always narrower than the measured one, by 0.55 eV on average."}, "notes": ["The change that spin–orbit coupling makes to the gap is from HSE06 made self-consistent with it."], "values": {"band_gap_eV": 3.4, "gap_type": "direct", "valence_top_at": "Γ", "conduction_bottom_at": "Γ", "least_direct_gap_eV": 3.4, "band_gap_with_spin_orbit_eV": 3.37, "least_direct_gap_with_spin_orbit_eV": 3.37}, "structure": {"cell": {"a": 7.634, "c": 17.418}, "sites": [["Hg", "9d", 0.5, 0, 0.5], ["Zn", "3b", 0, 0, 0.5], ["Cl", "6c", 0, 0, 0.251], ["Cl", "18h", 0.1546, 0.8454, 0.5814]], "relaxed_in": "r²SCAN+rVV10", "starting_structure": "a calculated one from the Alexandria database"}, "ground_state": {"method": "r²SCAN+rVV10", "program": "dft", "energy_above_hull_meV_per_atom": 37, "band_gap_eV": 2.56, "band_gap_with_spin_orbit_eV": 2.51, "magnetic_order": "none"}, "notes_on_the_results": {"notes": ["The remaining notes are on the crystal's structure and ground state.", "The crystal's relaxation began in space group C2/m with 12 atoms in the primitive cell, and ended within 0.03 Å of the higher symmetry of space group R-3m."]}, "run_times": {"this_property": ["HSE06 single point with band energies (12 atoms, 36 k-points, bands at 6 k-points): 30 s on 16 vCPUs (Intel Xeon).", "HSE06 single point (12 atoms, 16 k-points): 9 s on 16 vCPUs (Intel Xeon).", "HSE06+SOC single point (12 atoms, 16 k-points): 95 s on 16 vCPUs (Intel Xeon).", "Together these used 36 vCPU-minutes."]}}